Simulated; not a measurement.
{"film": "amorphous In–Ga–Zn oxide (In:Ga:Zn = 1:4:1)", "defect": "one added H", "series": "Added H atoms in amorphous In–Ga–Zn oxide (In:Ga:Zn = 1:4:1), from site to site", "method": "Plane-wave PAW DFT in our DFT code, at the one k-point (¼, ¼, ¼) and at the film's own fixed lattice. r²SCAN found the structures, with the middle of a smooth cutoff at 330 eV in the searches and then at 540 eV. HSE06, DD-PBE0 and HISS are single points at those structures, at 510 eV. DD-PBE0 has 1/ε∞ = 0.294 of exact exchange, by the film's calculated ε∞, and HISS is a double range-separated hybrid. An even number of electrons was relaxed without spin, and then tested for a lower magnetic state in r²SCAN, but in the hybrids only at saddles with a narrow gap. \"HSE06, relaxed\" is no single point, but has each structure converged again in HSE06. At each charge DFT relaxed starting structures about the site, and for a full shell that stayed there a learned potential proposed more. The lowest form at the site was taken, which needn't be the lowest in the cell. Where hops were searched, it then settled, step by step, into any lower minimum that it reaches with its electrons kept, either over less than 0.2 eV or, if that minimum is no hop away, by a way no higher than its lowest hop. Values are for the settled form unless they say otherwise. H was searched throughout one sphere, of radius 3.5 Å about an O, so its forms lie at different places. At +1 it's a hydroxyl. At −1 it was searched as H⁻ on metal, and separately as a hydroxyl beside two electrons that metals trap within 4.2 Å of the H, and a level takes the lower of those in each method unless it says otherwise. That second search mostly began by drawing two metals together as the O between them made way. It had no learned potential, hops or settling, so how fast its form arises is unknown, and charge 0 wasn't started from it. A formation energy has the Fermi level at the conduction edge, counts O from ½O₂ and H from ½H₂ at rest, and has Kumagai and Oba's correction for a charge's images. A level (q/q′) is the Fermi level at which those charges tie. Levels are counted from the same method's conduction edge in the perfect cell, with its atoms at rest, so a negative one is in the gap and a positive one in the band. That edge is at Γ, from a 2×2×2 mesh. Electrons that spread over more than a quarter of the atoms are the band's, and give no value. Atoms' shares and charges, lengths and harmonic wavenumbers are r²SCAN's. A free energy adds the ideal gas and three modes for each atom that comes or goes, and no other change in the film's vibrations or edges. To see whether the glass itself had relaxed, each full shell's form was undone, with any missing O put back in the best of up to 25 holes. A form one hop away wasn't, and may include such a gain. It's the end of one of the lowest few hops, and others may end lower. In, Ga and Zn count as bonded to O within 2.65, 2.35 and 2.5 Å, and to H within 2.45, 2.2 and 2.25. A bond to O is broken or made if it passes that by 0.15 Å on both sides. Coordinates are in Å from the O, the vacant site, the H or the middle of two H.", "film's_making": "The film is modelled by 8 cubic, periodic and stoichiometric cells of 174 atoms, with no surface and no hydrogen of their own. A learned potential cooled each from a melt, at 10 K/ps from 1,900 to 700 K, at no pressure. r²SCAN relaxed the cells to zero pressure, though a cube keeps a shear stress of about 1 GPa, and aged them: it put a vacancy (neutral, and +2) or a proton at each O, or a hydride beside each metal atom, relaxed, undid that and relaxed again, and kept any form that was over 0.04 eV lower with no O–O or metal–metal bond. A wider search can still find lower ones. A sputtered or ALD film isn't made so, and its structure may differ.", "known_errors": "At 34 sites r²SCAN's search was repeated with twice the effort and another seed. Of their 60 forms, 49 kept their energy within 0.05 eV. Seven came out lower, by up to 0.4 eV (about 30% of r²SCAN's gap), and four higher, by up to 0.75. Forms in five compositions were relaxed again in cells eight times as large, in r²SCAN at the lower cutoff and with no new search. Some bare vacancies then gave their electrons to the band, and fell by 0.4 to 1.5 eV (30% of r²SCAN's gap or more), so the small cell can hold forms that a film wouldn't. They were all three neutral ones whose filled level lay within 0.3 eV of the conduction edge, three of 13 from there to 0.7, and seven of nine at +1 within 0.6, but none of 13 deeper forms. With electrons kept at the defect, 39 levels moved by 0.05 eV (root mean square; 4% of that gap), and 81 formation energies by 0.06, but 20 others, in which more than five atoms move over 0.5 Å, by 0.18 (15%). At the same structures, 16 r²SCAN levels differed in VASP by 0.04 eV, and 40 formation energies by 0.07 (root mean squares; 3 and 5% of the gap). From each method's conduction edge, 29 levels lay on average 0.57 eV higher in r²SCAN than in the RPA with G₀W₀'s edge, and 0.40 higher in HSE06 (19 and 14% of G₀W₀'s gap). DD-PBE0's and HISS's differed from the RPA's by 2 and 5% of it (root mean squares), though their gaps are 17% wider. Those tests were made before the hydroxyl was searched at −1. With about twice the starts its energy stayed within 0.05 eV at 17 of 24 sites, fell at six, by up to 0.3 eV (about 25% of r²SCAN's gap), and rose at one, by 0.4. A site then also starts from the whole cell's other minima, which lowered about one in eight, by a median of 0.3 eV and up to 1.2. Others may be missed by as much. In cells eight times as large, 20 forms with two electrons trapped beside one H were relaxed again too. Five of the nine whose filled level lay over r²SCAN's conduction edge or within 0.3 eV of it gave them to the band, but none of 11 deeper ones. With their electrons kept, their levels moved by 0.05 eV (root mean square; 3% of r²SCAN's gap). With the hydroxyl, 13 r²SCAN levels differed in VASP by 0.02 eV (2% of the gap), and 11 lay on average 0.57 eV over the RPA's, HSE06's 0.36 over, DD-PBE0's 0.04 under and HISS's 0.06 over (19, 12, 1 and 2% of G₀W₀'s gap). The correction for images puts its whole charge at the H, which by a model of two point charges lowers its level by about 0.02 eV.", "lab_check": "We found no measured thermodynamic level or formation energy of this defect in an amorphous film, so those and their trends with composition are unchecked. r²SCAN and HSE06 make H a shallow donor in crystalline ZnO, In₂O₃ and β-Ga₂O₃, as H or muonium is observed to be, while DD-PBE0 and HISS put its (+1/−1) level 0.3 eV under β-Ga₂O₃'s conduction edge. In dense amorphous InGaZnO₄ each method makes the lowest H⁺ stabler than the lowest H⁻ up to the conduction edge, in all eight cells, and in HSE06 no neutral atom was stable at any of 58 sites, as measured carriers and muons imply. A hydroxyl beside two trapped electrons, which was searched after that check, is stabler than the cell's lowest H⁺ at the edge in one of them in DD-PBE0 and HISS, and in none in r²SCAN or HSE06. With no bar set, H⁻'s filled level there (at the 50 or so sites where it stood out from the valence band) was on average 27% shallower in HSE06 than a measured state that grows with H but may be OH's, and 3 to 6% deeper in HISS and DD-PBE0. Five of hydrogen's harmonic wavenumbers in crystalline ZnO and In₂O₃ were 5.3% from measured ones in r²SCAN (root mean square, with the stretches' anharmonicity taken out), which just misses our bar of 5%. HSE06's gap of amorphous InGaZnO₄ is 21% under measured ones, and DD-PBE0's and HISS's are 8 to 9% over.", "cell": {"atoms": "In12 Ga48 Zn12 O102", "side_Å": 12.95, "film's_density_g/cm³": 5.53}, "site": "cell 3, site 129, an O that was chosen at random, apart from its cell's others", "cell's_gap_eV": {"r²SCAN": 1.98, "HSE06": 3.14, "DD-PBE0": 4.28, "HISS": 4.07, "HSE06, relaxed": 3.17}, "calculated_static_permittivity_in_the_correction": 11.9, "charges": [{"charge": "+1", "starting_structures": "58, of which 12 went to another place or bonding", "hydrogen_is": "a hydroxyl", "hydrogen": [{"nearest_O_Å": 0.984, "next_O_Å": 1.85, "between_those_O_Å": 2.82, "nearest_O's_metals": "Ga at 1.96 Å (4 O), Ga at 1.97 Å (5 O)", "Bader_charge_e": 0.62}], "from_the_chosen_site_Å": 4.33, "film's_change": {"furthest_move": "Ga by 1.17 Å", "move_over_0.5_Å": "1 Ga and 2 O", "bonds_broken": "2 In–O and 1 Ga–O", "bonds_made": "2 Ga–O and 1 Zn–O"}, "atoms_within_3.5_Å_xyz": "H 0.00 0.00 0.00; O 0.37 -0.86 -0.30; O -0.53 1.75 0.25; O 0.03 0.04 2.29; Ga 2.12 -0.33 -1.02; Ga -0.94 -2.18 0.35; O -2.44 -0.98 0.16; Ga -1.53 1.38 1.88; O 2.53 1.23 -0.16; In 1.26 2.70 0.71; Ga -1.33 2.46 -1.29; O -1.34 -1.02 -2.59; Ga -2.79 -0.50 -1.58; Zn 0.10 0.15 -3.28; O -0.07 2.02 -2.64; O 2.96 -1.79 -0.21; O 2.04 -0.12 -2.84", "H's_wavenumbers_cm⁻¹": [3375, 1252, 665], "formation_energy_eV": {"r²SCAN": -0.65, "HSE06": -0.36, "DD-PBE0": 0.14, "HISS": 0.12, "HSE06, relaxed": -0.34}, "of_which_the_images'_correction_in_r²SCAN_eV": 0.15}, {"charge": "0", "searched_without": "any start from the hydroxyl beside trapped electrons, which with one electron may be a form too, and the lowest", "starting_structures": "2, of which 1 trapped their charge elsewhere in the film and 1 gave electrons to the conduction band", "no_form": "r²SCAN found none here, and the hybrids weren't tried."}, {"charge": "−1", "searched_as": "H⁻ on metal", "starting_structures": "45, of which 8 went to another place or bonding and 8 gave electrons to the conduction band", "hydrogen_is": "H on metal", "hydrogen": [{"nearest_O_Å": 2.666, "its_metals": "Ga at 1.58 Å (3 O), Ga at 2.12 Å (4 O)", "Bader_charge_e": -0.43}], "from_the_chosen_site_Å": 2.71, "film's_change": {"furthest_move": "O by 1.70 Å", "move_over_0.5_Å": "2 O and 1 In", "bonds_broken": "1 Ga–O", "bonds_made": "1 In–O and 1 Zn–O"}, "atoms_within_3.5_Å_xyz": "H 0.00 0.00 0.00; Ga 0.33 1.42 -0.60; Ga -1.95 -0.67 0.50; O -1.13 -2.29 0.76; O -1.88 0.32 2.03; O -0.72 1.78 -2.05; O 0.01 2.73 0.70; O -0.61 -1.32 -2.42; O 2.58 -0.81 0.88; O -2.63 0.05 -1.08; O 2.16 1.84 -0.51; In -0.39 1.71 2.58; Ga -1.84 0.26 -2.78; Ga 3.38 0.43 -0.28; Ga 1.17 -1.43 -2.89; O 1.69 0.35 -2.98; Ga 2.31 -0.30 2.61", "H's_wavenumbers_cm⁻¹": [1838, 739, 668], "formation_energy_eV": {"r²SCAN": 0.58, "HSE06": 0.42, "DD-PBE0": -0.05, "HISS": 0.08, "HSE06, relaxed": 0.41}, "of_which_the_images'_correction_in_r²SCAN_eV": 0.1, "to_add_for_a_free_energy_eV": {"for its H, against 0.05 bar of H₂": {"100 °C": 0.32}}}, {"charge": "−1", "searched_as": "a hydroxyl beside two trapped electrons", "starting_structures": "92, of which 15 gave electrons to the conduction band, 39 went to another place or bonding and 5 trapped their charge elsewhere in the film", "hydrogen_is": "a hydroxyl", "hydrogen": [{"nearest_O_Å": 1.002, "next_O_Å": 1.67, "between_those_O_Å": 2.67, "nearest_O's_metals": "Ga at 1.89 Å (5 O), Ga at 1.90 Å (4 O)", "Bader_charge_e": 0.62}], "trapped_electrons": {"of_the_highest_filled_level": "Ga with 3 O has 24% (and gains 0.70 e), In with 4 O has 17% (and gains 0.49 e)", "closest_of_those_metals": "Ga–In at 2.61 Å, against 3.55 in the perfect film"}, "from_the_chosen_site_Å": 2.62, "film's_change": {"furthest_move": "O by 1.33 Å", "move_over_0.5_Å": "5 O, 2 Ga, 1 In and 1 Zn", "bonds_broken": "3 Ga–O and 2 Zn–O", "bonds_made": "3 Ga–O and 2 Zn–O"}, "atoms_within_3.5_Å_xyz": "H 0.00 0.00 0.00; O -0.12 0.99 0.08; O 0.17 -1.61 -0.43; Ga 0.53 1.51 -1.61; Ga -1.92 1.20 0.63; O -2.49 -0.55 0.26; O 2.13 0.11 -1.42; Ga 1.02 -2.00 1.34; Ga -1.65 -2.11 -0.23; O -0.02 0.23 -2.79; Ga 1.03 -1.41 -2.20; O 2.54 -0.96 1.39; Ga 3.20 0.15 0.06; O -1.81 1.83 2.35", "H's_wavenumbers_cm⁻¹": [2998, 1302, 957], "trapped_electrons'_Kohn–Sham_level_eV": {"r²SCAN": -0.81, "HSE06": -1.51, "DD-PBE0": -2.53, "HISS": -2.13, "HSE06, relaxed": -1.55}, "formation_energy_eV": {"r²SCAN": 0.37, "HSE06": 0.15, "DD-PBE0": -0.27, "HISS": 0.04, "HSE06, relaxed": 0.13}, "of_which_the_images'_correction_in_r²SCAN_eV": 0.09, "relaxed_at_+1,_in_r²SCAN_at_the_lower_cutoff": {"over_the_form_given_at_+1_eV": 0.46, "film's_furthest_atom_from_its_first_place_Å": 1.22}}], "level_(+1/−1)_from_the_conduction_edge_eV": {"r²SCAN": 0.51, "HSE06": 0.26, "DD-PBE0": -0.21, "HISS": -0.04, "HSE06, relaxed": 0.23}, "that_level_with_each_form_at_−1_eV": {"searched as H⁻ on metal": {"r²SCAN": 0.61, "HSE06": 0.39, "DD-PBE0": -0.1, "HISS": -0.02, "HSE06, relaxed": 0.37}, "searched as a hydroxyl beside two trapped electrons": {"r²SCAN": 0.51, "HSE06": 0.26, "DD-PBE0": -0.21, "HISS": -0.04, "HSE06, relaxed": 0.23}}, "stable_charge_at_the_conduction_edge,_before_any_hop": {"r²SCAN": "+1", "HSE06": "+1", "DD-PBE0": "−1", "HISS": "−1", "HSE06, relaxed": "+1"}, "those_methods_agree_on_it": false, "notes": ["At charge +1, it settled outside the places or the bonding that were searched, and the values are for where it went.", "At charge +1, it settled further once its search was pooled with another in this cell.", "At charge +1, the film doesn't go back once the defect is undone, but in r²SCAN stays 0.07 eV over where it began.", "In the first form at −1, the film doesn't go back once the defect is undone, but in r²SCAN stays 1.07 eV over where it began.", "In the second form at −1, the film doesn't go back once the defect is undone, but in r²SCAN stays 0.36 eV over where it began."], "note_on_the_runs": "A run of rough relaxations has up to four, with the time of all and the steps of the longest.", "run_times": ["rough r²SCAN relaxations of a search, in our DFT code, 60 runs (174 to 175 atoms): 73 to 4,226 s each on 4 vCPUs (AMD EPYC, AMD EPYC 9755, Intel Xeon).", "relaxations with a learned potential, and not DFT, 2 runs (175 atoms): 5 to 7 s each on one shared H100.", "r²SCAN relaxation and single point, in our DFT code, 7 runs (174 to 175 atoms): 159 to 374 s each on 8 vCPUs (AMD EPYC, Intel Xeon).", "single points in HSE06, DD-PBE0, HISS, with the search for lower states, in our DFT code, 2 runs (175 atoms): 47 to 50 s each on one H100.", "HSE06 relaxation and single point, in our DFT code, 2 runs (175 atoms): 22 to 26 s each on one H100.", "r²SCAN force constants by finite differences, in our DFT code, 3 runs (175 atoms): 359 to 837 s each on 8 vCPUs (AMD EPYC, AMD EPYC 9755, Intel Xeon).", "the molecule H₂ in each method, in our DFT code (2 atoms): 68 s on one H200.", "single points in HSE06, DD-PBE0, HISS, with the search for lower states, in our DFT code, 2 runs (174 to 175 atoms): 748 to 1,423 s each on 16 vCPUs (AMD EPYC, Intel Xeon).", "HSE06 relaxation and single point, in our DFT code, 2 runs (174 to 175 atoms): 477 to 713 s each on 16 vCPUs (AMD EPYC, Intel Xeon).", "single points in r²SCAN, HSE06, DD-PBE0, HISS, with the search for lower states, in our DFT code (174 atoms): 3,505 s on 32 vCPUs (Intel Xeon).", "single points in HSE06, with the search for lower states, in our DFT code (174 atoms): 40 s on one H100."]}